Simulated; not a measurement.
{"formula": "Pd3Au", "space_group": "Pm-3m", "property": "magnetic ground state among collinear orders", "method": {"name": "r²SCAN", "program": "dft", "known_error": "On metals with no moment on V to Ni or in an f shell in our tests, it told rightly whether a magnet has a net moment or is an antiferromagnet in 4 of 7, gave moments to 7 of 18 that have no magnetic order, and made weak magnets' moments several times too large. Its competing phases and elements may have used one too. Put on one zero, their energies agreed within 0.13 meV per atom in nine of ten, but about one magnetic run in fifty ended in another state."}, "notes": ["The moments are spins alone, and a site's is that within a sphere whose radius is about 0.4 of its atom's shortest bond.", "The values with spin–orbit coupling rest on a further run, with no atom moved and the spins started along c. All the others leave it out."], "caution": "Some of these results are doubtful; see the notes after them.", "structure": {"cell": {"a": 3.964}, "sites": [["Pd", "3c", 0, 0.5, 0.5], ["Au", "1a", 0, 0, 0]], "relaxed_in": "r²SCAN", "starting_structure": "a calculated one from the Materials Project"}, "values": {"magnetic_order": "ferromagnetic", "kind_of_order_is_decided_in_this_method": false, "net_moment_μB_per_formula_unit": 0.75, "magnetisation_T": 0.14, "site_moments_μB": {"Pd": 0.25}, "spin_polarisation_at_fermi_level_percent": -34, "with_spin_orbit": {"net_spin_moment_μB_per_formula_unit": 0.0}, "without_it_on_the_same_k_points": {"net_spin_moment_μB_per_formula_unit": 0.35}, "list_of_orders": [{"order": "parallel spins", "energy_meV_per_magnetic_atom": 0}, {"order": "no moments", "energy_meV_per_magnetic_atom": 2.3}]}, "ground_state": {"method": "r²SCAN", "program": "dft", "energy_above_hull_meV_per_atom": 0}, "notes_on_the_results": {"notes": ["By their coarse meshes of k-points, the list's energies can be several meV off.", "The polarisation is averaged over about 0.1 eV, and is negative since it favours the minority spin.", "The magnetic order is undecided, since the lowest states are too close to rank with confidence. One of them has no moments, and the values are for another. DFT often gives a metal weak moments that the real one lacks, so this one's may not be real.", "This is the lowest state found from six collinear starts. The list's distances and energies, per Pd, are from rougher runs with fewer k-points, on the structure relaxed from parallel spins. With the two compared states relaxed and with the full k-points, the best other state lies 2.6 meV per Pd higher.", "The moments vanish in a run with spin–orbit coupling, so the magnetic order that is given may exist only without it."]}}